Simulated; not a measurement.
{"series": "surface segregation, as the cover changes (dopant: As; crystal: Si; face: (110))", "what_changes": "the cover", "about": "These values are gathered from the members' own records, and the series may have further members that aren't given here. A pair of members is compared in the methods that have both. The methods disagree on it if two put it in opposite orders, each by more than any stated margin, and it's otherwise too close to tell if one is within that margin. Signs are counted likewise. A percentage is null where the mean size is within the margin. Agreement between methods doesn't show that they're right.", "quantities": [{"quantity": "the segregation energy from a deep layer to the lowest site in the outermost layer of the atoms that it replaces, with any cover left in place, in eV", "methods_and_checks": ["Plane-wave PAW DFT on slabs in the DFT code, with no zero-point terms. The structures were relaxed with r²SCAN+rVV10, and any other method is a single point on those. This sort of step missed our check against measurements. Against 6 measured segregation enthalpies on Si(001) and Ge(001), r²SCAN+rVV10 was off by 0.29 eV on average (53% of their mean size), and too low in 4. On the same structures the error was 0.30 eV (53%) in HSE06-D3(BJ), 0.26 eV (47%) in rev-vdW-DF2, 0.28 eV (51%) in RPBE. Of 9 differences over 0.3 eV between those cases, r²SCAN+rVV10 had the right sign in 8, and was off by 0.39 eV (72%) on average. The references are all one laboratory's, from growth that may not have reached equilibrium, and no compound was checked. RPBE has no dispersion term, so can put a state that dispersion binds, as it does a large adsorbed molecule, far too high. The methods' agreement is therefore also counted without it. "], "members": [{"member": "Cl", "note": "The program warned of one of its states in HSE06-D3(BJ).", "r²SCAN+rVV10": 0.34, "HSE06-D3(BJ)": 0.47, "rev-vdW-DF2": 0.25, "RPBE": 0.21}, {"member": "H", "note": "The program warned of one of its states in HSE06-D3(BJ).", "r²SCAN+rVV10": 0.43, "HSE06-D3(BJ)": 0.43, "rev-vdW-DF2": 0.42, "RPBE": 0.42}], "agreement": {"margin": 0.03, "all methods but RPBE": {"on_each_member's_sign": {"agree": 2, "disagree": 0}, "on_each_pair's_order": {"agree": 0, "disagree": 1}}, "all methods": {"on_each_member's_sign": {"agree": 2, "disagree": 0}, "on_each_pair's_order": {"agree": 0, "disagree": 1}}, "HSE06-D3(BJ) against r²SCAN+rVV10": {"on_each_member's_sign": {"agree": 2, "disagree": 0}, "on_each_pair's_order": {"agree": 0, "disagree": 1}, "mean_difference": 0.065, "mean_absolute_difference_as_percent_of_the_mean_size": 16.9, "mean_absolute_difference_in_changes_between_members_as_percent_of_their_mean_size": 144.4}, "rev-vdW-DF2 against r²SCAN+rVV10": {"on_each_member's_sign": {"agree": 2, "disagree": 0}, "on_each_pair's_order": {"agree": 1, "disagree": 0}, "mean_difference": -0.05, "mean_absolute_difference_as_percent_of_the_mean_size": 13.0, "mean_absolute_difference_in_changes_between_members_as_percent_of_their_mean_size": 88.9}, "RPBE against r²SCAN+rVV10": {"on_each_member's_sign": {"agree": 2, "disagree": 0}, "on_each_pair's_order": {"agree": 1, "disagree": 0}, "mean_difference": -0.07, "mean_absolute_difference_as_percent_of_the_mean_size": 18.2, "mean_absolute_difference_in_changes_between_members_as_percent_of_their_mean_size": 133.3}}}, {"quantity": "the segregation energy from a deep layer to the lowest site in the second outermost layer of the atoms that it replaces, with any cover left in place, in eV", "methods_and_checks": ["Plane-wave PAW DFT on slabs in the DFT code, with no zero-point terms. The structures were relaxed with r²SCAN+rVV10, and any other method is a single point on those. This sort of step missed our check against measurements. Against 6 measured segregation enthalpies on Si(001) and Ge(001), r²SCAN+rVV10 was off by 0.29 eV on average (53% of their mean size), and too low in 4. On the same structures the error was 0.30 eV (53%) in HSE06-D3(BJ), 0.26 eV (47%) in rev-vdW-DF2, 0.28 eV (51%) in RPBE. Of 9 differences over 0.3 eV between those cases, r²SCAN+rVV10 had the right sign in 8, and was off by 0.39 eV (72%) on average. The references are all one laboratory's, from growth that may not have reached equilibrium, and no compound was checked. RPBE has no dispersion term, so can put a state that dispersion binds, as it does a large adsorbed molecule, far too high. The methods' agreement is therefore also counted without it. "], "members": [{"member": "Cl", "note": "The program warned of one of its states in HSE06-D3(BJ).", "r²SCAN+rVV10": 0.04, "HSE06-D3(BJ)": 0.09, "rev-vdW-DF2": 0.03, "RPBE": 0.09}, {"member": "H", "note": "The program warned of one of its states in HSE06-D3(BJ).", "r²SCAN+rVV10": 0.11, "HSE06-D3(BJ)": 0.12, "rev-vdW-DF2": 0.1, "RPBE": 0.11}], "agreement": {"margin": 0.03, "all methods but RPBE": {"on_each_member's_sign": {"agree": 1, "disagree": 0, "too_close_to_tell": 1}, "on_each_pair's_order": {"agree": 0, "disagree": 0, "too_close_to_tell": 1}}, "all methods": {"on_each_member's_sign": {"agree": 1, "disagree": 0, "too_close_to_tell": 1}, "on_each_pair's_order": {"agree": 0, "disagree": 0, "too_close_to_tell": 1}}, "HSE06-D3(BJ) against r²SCAN+rVV10": {"on_each_member's_sign": {"agree": 2, "disagree": 0}, "on_each_pair's_order": {"agree": 0, "disagree": 0, "too_close_to_tell": 1}, "mean_difference": 0.03, "mean_absolute_difference_as_percent_of_the_mean_size": 40.0, "mean_absolute_difference_in_changes_between_members_as_percent_of_their_mean_size": 57.1}, "rev-vdW-DF2 against r²SCAN+rVV10": {"on_each_member's_sign": {"agree": 1, "disagree": 0, "too_close_to_tell": 1}, "on_each_pair's_order": {"agree": 1, "disagree": 0}, "mean_difference": -0.01, "mean_absolute_difference_as_percent_of_the_mean_size": 13.3, "mean_absolute_difference_in_changes_between_members_as_percent_of_their_mean_size": 0.0}, "RPBE against r²SCAN+rVV10": {"on_each_member's_sign": {"agree": 2, "disagree": 0}, "on_each_pair's_order": {"agree": 0, "disagree": 0, "too_close_to_tell": 1}, "mean_difference": 0.025, "mean_absolute_difference_as_percent_of_the_mean_size": 33.3, "mean_absolute_difference_in_changes_between_members_as_percent_of_their_mean_size": 71.4}}}, {"quantity": "the segregation energy from a deep layer to a bare top site, whose covering atom goes to the gas as half a molecule, in eV", "methods_and_checks": ["Plane-wave PAW DFT on slabs in the DFT code, with no zero-point terms. The structures were relaxed with r²SCAN+rVV10, and any other method is a single point on those. This sort of step missed our check against measurements. Against 6 measured segregation enthalpies on Si(001) and Ge(001), r²SCAN+rVV10 was off by 0.29 eV on average (53% of their mean size), and too low in 4. On the same structures the error was 0.30 eV (53%) in HSE06-D3(BJ), 0.26 eV (47%) in rev-vdW-DF2, 0.28 eV (51%) in RPBE. Of 9 differences over 0.3 eV between those cases, r²SCAN+rVV10 had the right sign in 8, and was off by 0.39 eV (72%) on average. The references are all one laboratory's, from growth that may not have reached equilibrium, and no compound was checked. RPBE has no dispersion term, so can put a state that dispersion binds, as it does a large adsorbed molecule, far too high. The methods' agreement is therefore also counted without it. "], "members": [{"member": "Cl", "note": "The program warned of one of its states in HSE06-D3(BJ).", "r²SCAN+rVV10": 0.23, "HSE06-D3(BJ)": 0.21, "rev-vdW-DF2": 0.1, "RPBE": -0.44}, {"member": "H", "note": "The program warned of one of its states in HSE06-D3(BJ).", "r²SCAN+rVV10": -0.95, "HSE06-D3(BJ)": -0.96, "rev-vdW-DF2": -0.94, "RPBE": -1.08}], "agreement": {"margin": 0.03, "all methods but RPBE": {"on_each_member's_sign": {"agree": 2, "disagree": 0}, "on_each_pair's_order": {"agree": 1, "disagree": 0}}, "all methods": {"on_each_member's_sign": {"agree": 1, "disagree": 1}, "on_each_pair's_order": {"agree": 1, "disagree": 0}}, "HSE06-D3(BJ) against r²SCAN+rVV10": {"on_each_member's_sign": {"agree": 2, "disagree": 0}, "on_each_pair's_order": {"agree": 1, "disagree": 0}, "mean_difference": -0.015, "mean_absolute_difference_as_percent_of_the_mean_size": 2.5, "mean_absolute_difference_in_changes_between_members_as_percent_of_their_mean_size": 0.8}, "rev-vdW-DF2 against r²SCAN+rVV10": {"on_each_member's_sign": {"agree": 2, "disagree": 0}, "on_each_pair's_order": {"agree": 1, "disagree": 0}, "mean_difference": -0.06, "mean_absolute_difference_as_percent_of_the_mean_size": 11.9, "mean_absolute_difference_in_changes_between_members_as_percent_of_their_mean_size": 11.9}, "RPBE against r²SCAN+rVV10": {"on_each_member's_sign": {"agree": 1, "disagree": 1}, "on_each_pair's_order": {"agree": 1, "disagree": 0}, "mean_difference": -0.4, "mean_absolute_difference_as_percent_of_the_mean_size": 67.8, "mean_absolute_difference_in_changes_between_members_as_percent_of_their_mean_size": 45.8}}}]}